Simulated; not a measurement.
{"formula": "SrBe3O4", "space_group": "P-62c", "property": "spin–orbit splittings at the band edges", "method": {"name": "r²SCAN with spin–orbit coupling", "program": "dft", "known_error": "In our tests on 11 semiconductors with no atom heavier than tellurium, r²SCAN's split-off energies were typically 5% under the measured ones (in Carrier and Wei, arXiv:cond-mat/0403409), while its gaps are usually too narrow, and its spin splittings have had only one test against measurement (Sakano et al., arXiv:1205.3005)."}, "notes": ["The bands, and so the gap, were made self-consistent with spin–orbit coupling, with no atom moved.", "The remaining notes are on the crystal's structure and ground state.", "The gap in r²SCAN is typically 20 to 30% too narrow, by our tests."], "structure": {"cell": {"a": 4.587, "c": 8.917}, "sites": [["Sr", "2c", "1/3", "2/3", 0.25], ["Be", "2a", 0, 0, 0], ["Be", "4f", "1/3", "2/3", 0.5711], ["O", "2d", "2/3", "1/3", 0.25], ["O", "6g", 0.3344, 0, 0]], "relaxed_in": "r²SCAN", "starting_structure": "a measured one from the Crystallography Open Database"}, "values": {"r²SCAN_gap_without_the_coupling_eV": 4.65, "r²SCAN_gap_with_the_coupling_eV": 4.64, "valence_top_at": "Γ", "conduction_bottom_at": "Γ", "valence_spin_splitting_meV": 0, "valence_spin_splitting_coefficient_α_eV_Å": "under 0.05", "conduction_spin_splitting_meV": 0, "conduction_spin_splitting_coefficient_α_eV_Å": "under 0.05"}, "ground_state": {"method": "r²SCAN", "program": "dft", "energy_above_hull_meV_per_atom": 0, "magnetic_order": "none"}, "notes_on_the_results": {"notes": ["Without the coupling, neither edge is a threefold level that lies clear of the other bands, so no split-off energy is given.", "Spins at the valence edge: the band's two branches lie within 1 meV of each other. Near Γ they have no splitting that is linear in k, or one with a coefficient under 0.05 eV Å.", "Spins at the conduction edge: the band's two branches lie within 1 meV of each other. Near Γ they have no splitting that is linear in k, or one with a coefficient under 0.05 eV Å."]}, "run_times": {"this_property": ["r²SCAN+SOC single point with band energies (16 atoms, 75 k-points, with a search for the band edges over many further k-points): 16 s on 16 vCPUs (AMD EPYC)."]}}